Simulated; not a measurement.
{"formula": "Sr3As4", "space_group": "Fdd2", "property": "surface energy and band edges", "of": {"face": "(0 1 0)", "termination": "SrAs, with SrAs2 at 1.45 Å beneath it as cut"}, "method": {"name": "r²SCAN+rVV10 on a slab, with HSE06 for the band edges that are marked so", "program": "dft", "known_error": "In our tests on ten faces, ionisation energies were on average 0.4 eV off in HSE06 and 0.8 in r²SCAN, and up to 1.1 and 1.7 too low (MgO), and seven faces' affinities 0.3 and 0.4 eV off on average, and up to 0.9 and 1.2; the surface energy is untested."}, "notes": ["The cut breaks 18.0 Sr–As (3.21 to 3.30 Å) bonds per nm², for the two new faces together.", "The slab is bare and stoichiometric. A learned potential (PET-OMat) chose its cut and starting positions, from which r²SCAN+rVV10 relaxed it, with its middle held. A reconstruction may have been missed."], "caution": "The crystal's structure or ground state is in some doubt; see the notes after the results.", "values": {"surface_energy_J_per_m2": 0.68, "ionisation_energy_eV": 3.62, "electron_affinity_eV": 2.79, "ionisation_energy_hse06_eV": 3.74, "electron_affinity_hse06_eV": 2.6, "gap_at_face_eV": 0.83, "tensile_surface_stress_averaged_over_directions_N_per_m": 0.7, "outer_atoms_move_out_from_slab_middle_A": {"As": 0.0, "Sr": -0.1}}, "structure": {"cell": {"a": 14.845, "b": 17.854, "c": 5.975}, "sites": [["Sr", "8a", 0, 0, 0], ["Sr", "16b", 0.002, 0.1672, 0.4745], ["As", "16b", 0.0859, 0.3299, 0.4811], ["As", "16b", 0.0859, 0.4978, 0.001]], "relaxed_in": "r²SCAN+rVV10", "starting_structure": "a measured one from the Crystallography Open Database", "slab": {"atoms": 42, "thickness_A": 26.8, "surface_cell": {"a": 5.98, "b": 8.0, "gamma": 111.9}}}, "ground_state": {"method": "r²SCAN+rVV10", "program": "dft", "energy_above_hull_meV_per_atom": 0, "magnetic_order": "none"}, "notes_on_the_results": {"notes": ["The remaining notes are on the crystal's structure and ground state.", "At its size, the gap in r²SCAN+rVV10 is typically 20 to 40% too narrow, by our tests, and can be under half the real one."]}, "run_times": {"this_property": ["The learned potential PET-OMat, first guess at the structure, which DFT may not use (14 atoms): 7 s on 4 vCPUs (AMD EPYC).", "The learned potential PET-OMat, screening and relaxations of candidate slabs, 3 runs (at most 128 atoms): from 33 s (1 face) to 3.4 min (16 faces) on 16 vCPUs, summing to 6.0 min.", "r²SCAN+rVV10 relaxation in a fixed cell, 7 runs (cell with vacuum): from 43 s (28 atoms, 12 k-points, 5 steps) to 5.4 min (84 atoms, 15 k-points, 5 steps) on 16 vCPUs (AMD EPYC), summing to 14 min.", "r²SCAN+rVV10 single point, 13 runs: from 18 s (14 atoms, 104 k-points) to 5.8 min (84 atoms, 28 k-points, cell with vacuum) on 16 vCPUs (AMD EPYC), summing to 31 min.", "r²SCAN+rVV10 single point, 4 runs: from 35 s (14 atoms, 75 k-points) to 58 s (14 atoms, 80 k-points) on 4 vCPUs (AMD EPYC), summing to 3.1 min.", "r²SCAN+rVV10 single point with band energies, 2 runs (42 atoms, cell with vacuum): 2.0 min (15 k-points, bands at 22 k-points) and 2.5 min (20 k-points, bands at 29 k-points) on 16 vCPUs (AMD EPYC).", "r²SCAN+rVV10 single point with band energies, 2 runs (14 atoms, bands at 1 k-point): 26 s (45 k-points) and 34 s (75 k-points) on 4 vCPUs (AMD EPYC).", "HSE06 single point with band energies (14 atoms, 45 k-points, bands at 3 k-points): 1.8 min on 16 vCPUs (AMD EPYC).", "HSE06 single point, 2 runs (28 atoms, 6 k-points, cell with vacuum): 7.6 to 12 min each on 16 vCPUs (AMD EPYC).", "HSE06 single point (56 atoms, 6 k-points, cell with vacuum): 93 min on 32 vCPUs (AMD EPYC).", "Together these used 70 vCPU-hours.", "These runs were for 4 cuts of its faces together."]}}